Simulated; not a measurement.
{"material": "amorphous B₀.₇Al₀.₃O₁.₅ on Si", "family": "amorphous insulators on silicon, germanium and other cubic channels", "design": {"channel": "Si", "host": "B", "guest": "Al", "share": 0.3, "nitrogen": 0}, "what": "one periodic stack of amorphous B₀.₇Al₀.₃O₁.₅ and Si(001), with two interfaces", "formula": "Al17B39O100Si88", "method": "A stack is periodic, with two abrupt interfaces on Si(001), and has no native oxide, interlayer, hydrogen or fixed charge. The insulator has just enough extra anions to take the electrons of the faces' cut bonds. The insulator was melted and quenched between the faces by the learned potential PET-MAD, with every mass set to 25 u, under restraints that keep the channel whole, its back bonds free of anions, the anions apart and the film unpolarised. Then r²SCAN relaxed it for up to about eight steps at one k-point, with the channel's inner planes held, and lined up the two sides by the potentials at their atoms. The insulator's edges are medians over 6 cells of the glass alone, which PET-MAD quenched and r²SCAN relaxed. They are from PBE0 with 1/ε∞ of exact exchange, in one snapshot of PET-MAD's zero-point and 300 K vibrations. The channel's edges are HSE06's at r²SCAN's lattice, with the valence edge raised as spin–orbit coupling raises r²SCAN's. The code is our DFT code, but for the channel's lattice and spin–orbit shift and the glass's ε∞, which are VASP's.", "check_against_measurements": {"summary": "This method failed its check, against internal photoemission from one group on 12 channels and photoemission from seven groups on silicon. Between channels, a change in the insulator's conduction edge over the channel's valence edge was 0.68 eV off (root mean square), where 0.5 was allowed and predicting no change gives 0.70. A change of insulator was 0.69 eV off for electrons, against 0.64, and 0.87 for holes, against 0.92. Without silica, both were about twice as far off as predicting no change. Against internal photoemission, the conduction edges of insulators other than silica lay 0.5 eV too low on silicon, on average, and 0.5 eV too high on germanium. Barriers for holes were 0.7 eV too high on average, and Al₂O₃'s and HfO₂'s on silicon 0.9 to 2.3 eV too high. Nine of the alloy channels weren't compared, SiGe among them. The channel's gap, which the barrier for electrons subtracts, is unchecked, as are the density, the permittivity and the bonds.", "properties": {}}, "caveats": ["The potential feels no long-range field, and it sets where the ions near the interface end up, and so the interface's dipole. Melting eight pairs again in r²SCAN moved their mean barriers by up to 0.7 eV, and the standard errors leave that out.", "A stack has a gap if r²SCAN gives it over 0.3 eV at its one k-point. The others are averaged in, and the mean is unsound if they are the majority.", "By our own rule, a cell is partly crystallised if its cations' strongest Bragg peak is over half a perfect crystal's. Glassy ones have 0.15 to 0.4 of it, and some lie between.", "The hybrid's gaps of these glasses can miss those of real films by about 2 eV either way. Silica's is 9.9 eV against a measured 8.9 (Afanas'ev and Stesmans, 2000)."], "this_stack": {"electron_barrier_ev": 2.291, "hole_barrier_ev": 5.833, "r2scan_gap_at_one_k_point_ev": 1.118}, "mean_of_all_stacks": {"electron_barrier_ev": 2.557, "hole_barrier_ev": 5.57, "percent_with_a_gap": 90.0}, "partly_crystallised": false, "strongest_bragg_peak_of_the_cations": 0.142, "mean_atom_of_the_channel_faces": {"bonds_to_insulator_anions": 2.0, "bonds_to_insulator_cations": 0.0, "bonds_along_the_face": 0.0, "share_with_under_four_bonds": 0.0}, "largest_force_left_ev_angstrom": 1.637, "quench_ps": 13.8, "structure_from_learned_potential": {"lattice_angstrom": [[10.88, 0.0, 0.0], [0.0, 10.88, 0.0], [0.0, 0.0, 34.895]], "sites_fractional": [["Si", 0.9732, 0.9784, 0.3923], ["Si", 0.2696, 0.2736, 0.3918], ["Si", 0.0252, 0.5223, 0.3943], ["Si", 0.2341, 0.7208, 0.3855], ["Si", 0.5174, 0.0195, 0.3832], ["Si", 0.7247, 0.2152, 0.3912], ["Si", 0.4784, 0.4734, 0.3864], ["Si", 0.756, 0.7838, 0.397], ["Si", 0.1219, 0.3761, 0.353], ["Si", 0.369, 0.1304, 0.3499], ["Si", 0.1189, 0.872, 0.3525], ["Si", 0.374, 0.6152, 0.3474], ["Si", 0.6261, 0.3651, 0.3514], ["Si", 0.8718, 0.1185, 0.3514], ["Si", 0.6276, 0.8738, 0.3494], ["Si", 0.8682, 0.6268, 0.3582], ["Si", 0.9982, 0.2486, 0.3137], ["Si", 0.2455, 0.9978, 0.3129], ["Si", 0.9928, 0.7462, 0.3138], ["Si", 0.2444, 0.494, 0.3106], ["Si", 0.4992, 0.2489, 0.3109], ["Si", 0.7509, 0.9986, 0.3107], ["Si", 0.4995, 0.7478, 0.3118], ["Si", 0.7506, 0.5005, 0.3149], ["Si", 0.125, 0.125, 0.2728], ["Si", 0.375, 0.375, 0.2728], ["Si", 0.125, 0.625, 0.2728], ["Si", 0.375, 0.875, 0.2728], ["Si", 0.625, 0.125, 0.2728], ["Si", 0.875, 0.375, 0.2728], ["Si", 0.625, 0.625, 0.2728], ["Si", 0.875, 0.875, 0.2728], ["Si", 0.0, 0.0, 0.2338], ["Si", 0.25, 0.25, 0.2338], ["Si", 0.0, 0.5, 0.2338], ["Si", 0.25, 0.75, 0.2338], ["Si", 0.5, 0.0, 0.2338], ["Si", 0.75, 0.25, 0.2338], ["Si", 0.5, 0.5, 0.2338], ["Si", 0.75, 0.75, 0.2338], ["Si", 0.125, 0.375, 0.1949], ["Si", 0.375, 0.125, 0.1949], ["Si", 0.125, 0.875, 0.1949], ["Si", 0.375, 0.625, 0.1949], ["Si", 0.625, 0.375, 0.1949], ["Si", 0.875, 0.125, 0.1949], ["Si", 0.625, 0.875, 0.1949], ["Si", 0.875, 0.625, 0.1949], ["Si", 0.0, 0.25, 0.1559], ["Si", 0.25, 0.0, 0.1559], ["Si", 0.0, 0.75, 0.1559], ["Si", 0.25, 0.5, 0.1559], ["Si", 0.5, 0.25, 0.1559], ["Si", 0.75, 0.0, 0.1559], ["Si", 0.5, 0.75, 0.1559], ["Si", 0.75, 0.5, 0.1559], ["Si", 0.125, 0.125, 0.1169], ["Si", 0.375, 0.375, 0.1169], ["Si", 0.125, 0.625, 0.1169], ["Si", 0.375, 0.875, 0.1169], ["Si", 0.625, 0.125, 0.1169], ["Si", 0.875, 0.375, 0.1169], ["Si", 0.625, 0.625, 0.1169], ["Si", 0.875, 0.875, 0.1169], ["Si", 0.0016, 0.9979, 0.0781], ["Si", 0.2502, 0.2506, 0.0783], ["Si", 0.9993, 0.5008, 0.0755], ["Si", 0.2476, 0.7488, 0.0788], ["Si", 0.5094, 0.9953, 0.0777], ["Si", 0.7544, 0.2431, 0.0792], ["Si", 0.5019, 0.504, 0.0795], ["Si", 0.7465, 0.7469, 0.075], ["Si", 0.1295, 0.3742, 0.0374], ["Si", 0.3869, 0.1286, 0.0429], ["Si", 0.1219, 0.869, 0.0391], ["Si", 0.3779, 0.6301, 0.0411], ["Si", 0.6304, 0.3747, 0.0445], ["Si", 0.8793, 0.1216, 0.0389], ["Si", 0.6244, 0.8723, 0.0333], ["Si", 0.8675, 0.6199, 0.0341], ["Si", 0.9912, 0.259, 0.9996], ["Si", 0.2701, 0.9914, 0.009], ["Si", 0.9751, 0.7673, 0.998], ["Si", 0.2793, 0.4846, 0.0026], ["Si", 0.4868, 0.2794, 0.0054], ["Si", 0.7755, 0.9828, 0.998], ["Si", 0.4614, 0.7753, 0.997], ["Si", 0.769, 0.4526, 0.9992], ["O", 0.5761, 0.8979, 0.4868], ["O", 0.7586, 0.4215, 0.6204], ["O", 0.8246, 0.5415, 0.5714], ["O", 0.6881, 0.4305, 0.9596], ["B", 0.6037, 0.7845, 0.4726], ["Al", 0.1996, 0.8723, 0.6062], ["O", 0.0924, 0.1984, 0.5686], ["O", 0.2483, 0.552, 0.9628], ["O", 0.9062, 0.2894, 0.4864], ["O", 0.4754, 0.0517, 0.6565], ["O", 0.6169, 0.1144, 0.402], ["O", 0.5314, 0.2277, 0.5418], ["B", 0.8566, 0.2124, 0.789], ["B", 0.0268, 0.9596, 0.8023], ["O", 0.5606, 0.2485, 0.9657], ["B", 0.6962, 0.6169, 0.8033], ["B", 0.7547, 0.4361, 0.5819], ["O", 0.201, 0.7664, 0.9274], ["O", 0.7877, 0.259, 0.4304], ["O", 0.7002, 0.3515, 0.6809], ["O", 0.6825, 0.7563, 0.4394], ["O", 0.487, 0.4255, 0.5649], ["B", 0.9859, 0.1257, 0.6609], ["O", 0.2052, 0.0862, 0.9796], ["B", 0.7927, 0.0825, 0.5198], ["O", 0.9471, 0.7013, 0.5612], ["O", 0.559, 0.2738, 0.8218], ["O", 0.888, 0.3646, 0.991], ["O", 0.2821, 0.2639, 0.6952], ["B", 0.3682, 0.467, 0.5592], ["O", 0.3035, 0.8941, 0.8705], ["O", 0.8278, 0.612, 0.8138], ["O", 0.3603, 0.26, 0.6184], ["O", 0.7577, 0.5017, 0.4714], ["O", 0.1568, 0.0554, 0.503], ["B", 0.3568, 0.4718, 0.8712], ["Al", 0.4785, 0.2022, 0.6453], ["O", 0.0781, 0.832, 0.6415], ["O", 0.4608, 0.7098, 0.9552], ["O", 0.1302, 0.0448, 0.918], ["O", 0.4082, 0.8126, 0.814], ["O", 0.0337, 0.19, 0.6897], ["B", 0.4849, 0.9213, 0.5132], ["Al", 0.1655, 0.5878, 0.8586], ["B", 0.46, 0.3067, 0.8405], ["O", 0.3659, 0.8915, 0.9906], ["O", 0.7351, 0.2413, 0.9274], ["Al", 0.3273, 0.6558, 0.9339], ["O", 0.7299, 0.0437, 0.9582], ["O", 0.456, 0.9393, 0.418], ["O", 0.343, 0.5682, 0.7773], ["O", 0.0478, 0.5534, 0.8236], ["O", 0.9634, 0.0006, 0.6639], ["B", 0.8234, 0.2222, 0.4672], ["O", 0.2433, 0.4319, 0.8539], ["O", 0.4999, 0.7463, 0.5769], ["O", 0.0382, 0.9045, 0.7679], ["O", 0.6129, 0.2592, 0.625], ["O", 0.3491, 0.5667, 0.5377], ["Al", 0.3694, 0.7165, 0.5514], ["B", 0.0652, 0.2256, 0.6044], ["O", 0.4591, 0.4062, 0.867], ["O", 0.9036, 0.0452, 0.5311], ["B", 0.6882, 0.3395, 0.6415], ["O", 0.0985, 0.9327, 0.57], ["B", 0.6146, 0.3205, 0.7074], ["O", 0.2237, 0.2181, 0.432], ["O", 0.1339, 0.6244, 0.4021], ["O", 0.6383, 0.512, 0.8], ["B", 0.5768, 0.1118, 0.5396], ["Al", 0.5699, 0.8512, 0.8153], ["O", 0.6972, 0.7437, 0.6071], ["B", 0.3327, 0.5061, 0.7437], ["O", 0.9699, 0.1742, 0.6245], ["O", 0.6119, 0.9052, 0.8591], ["O", 0.6525, 0.7295, 0.7991], ["O", 0.0796, 0.6058, 0.8999], ["O", 0.1413, 0.6535, 0.6713], ["O", 0.1481, 0.3037, 0.6252], ["O", 0.4942, 0.2855, 0.6925], ["O", 0.4858, 0.0233, 0.5347], ["B", 0.3161, 0.8145, 0.8427], ["O", 0.3794, 0.3761, 0.9935], ["B", 0.3468, 0.8931, 0.4283], ["Al", 0.836, 0.6791, 0.6029], ["Al", 0.3025, 0.717, 0.7847], ["O", 0.0136, 0.7036, 0.9576], ["O", 0.2319, 0.7181, 0.8328], ["Al", 0.1577, 0.0933, 0.453], ["O", 0.3835, 0.3916, 0.7415], ["O", 0.3262, 0.929, 0.6263], ["O", 0.1141, 0.0448, 0.8163], ["B", 0.9158, 0.5849, 0.5449], ["B", 0.0485, 0.9158, 0.6724], ["O", 0.7663, 0.1224, 0.483], ["O", 0.1002, 0.4503, 0.6929], ["O", 0.6312, 0.3178, 0.7446], ["O", 0.925, 0.9332, 0.8239], ["B", 0.0496, 0.7023, 0.6508], ["O", 0.1268, 0.792, 0.5018], ["B", 0.1296, 0.8727, 0.7424], ["O", 0.3463, 0.2497, 0.8347], ["O", 0.2228, 0.743, 0.5762], ["O", 0.2776, 0.5626, 0.713], ["O", 0.3752, 0.3755, 0.4019], ["B", 0.2387, 0.309, 0.8378], ["O", 0.8095, 0.3158, 0.8015], ["O", 0.1124, 0.8993, 0.7046], ["B", 0.9287, 0.8881, 0.8611], ["O", 0.1284, 0.2656, 0.8277], ["O", 0.3127, 0.7752, 0.4222], ["B", 0.2684, 0.3253, 0.6055], ["B", 0.0924, 0.6889, 0.9278], ["Al", 0.9039, 0.447, 0.4762], ["O", 0.8791, 0.8783, 0.9876], ["O", 0.2296, 0.8105, 0.7535], ["B", 0.1701, 0.5508, 0.6925], ["Al", 0.0859, 0.7783, 0.5481], ["B", 0.5765, 0.783, 0.6053], ["O", 0.9644, 0.5317, 0.5157], ["O", 0.5378, 0.8615, 0.6335], ["Al", 0.0535, 0.0671, 0.543], ["O", 0.3359, 0.5832, 0.8878], ["O", 0.9866, 0.4696, 0.4344], ["Al", 0.2298, 0.9065, 0.4966], ["Al", 0.6371, 0.5812, 0.4576], ["O", 0.5635, 0.6818, 0.4891], ["O", 0.5984, 0.9736, 0.7817], ["O", 0.6936, 0.3697, 0.556], ["O", 0.8673, 0.8798, 0.4068], ["B", 0.6605, 0.3093, 0.9501], ["O", 0.5416, 0.5394, 0.4217], ["O", 0.9415, 0.6604, 0.6395], ["B", 0.7279, 0.1143, 0.9254], ["O", 0.7166, 0.0634, 0.8906], ["O", 0.6948, 0.0767, 0.5449], ["O", 0.9755, 0.178, 0.7884], ["B", 0.0763, 0.1634, 0.8112], ["O", 0.036, 0.8517, 0.8766], ["Al", 0.1684, 0.9053, 0.8978], ["B", 0.9362, 0.5772, 0.8184], ["B", 0.4456, 0.9466, 0.6382], ["B", 0.5699, 0.3384, 0.5554], ["B", 0.6857, 0.0478, 0.7782], ["B", 0.1221, 0.1076, 0.9508], ["B", 0.7142, 0.9447, 0.8763], ["Al", 0.1377, 0.3043, 0.6792], ["O", 0.2693, 0.965, 0.4502], ["O", 0.7768, 0.1173, 0.7733], ["O", 0.2689, 0.4148, 0.5788], ["O", 0.3744, 0.8498, 0.5159], ["O", 0.8197, 0.8753, 0.88], ["O", 0.0288, 0.0446, 0.4294], ["Al", 0.656, 0.3572, 0.7917], ["O", 0.0333, 0.1954, 0.9587], ["B", 0.3808, 0.3139, 0.7107]]}, "structure_after_r2scan": {"lattice_angstrom": [[10.88, 0.0, 0.0], [0.0, 10.88, 0.0], [0.0, 0.0, 34.895]], "sites_fractional": [["Si", 0.9735, 0.9834, 0.3898], ["Si", 0.272, 0.2824, 0.3894], ["Si", 0.0288, 0.5299, 0.3915], ["Si", 0.2368, 0.7266, 0.3834], ["Si", 0.5229, 0.0281, 0.3826], ["Si", 0.7288, 0.2219, 0.3889], ["Si", 0.4829, 0.4785, 0.386], ["Si", 0.7613, 0.7879, 0.3934], ["Si", 0.1237, 0.3818, 0.3516], ["Si", 0.3711, 0.1345, 0.3498], ["Si", 0.1214, 0.8774, 0.3517], ["Si", 0.3776, 0.6192, 0.3471], ["Si", 0.6283, 0.3706, 0.3508], ["Si", 0.8736, 0.1232, 0.35], ["Si", 0.6278, 0.879, 0.3486], ["Si", 0.87, 0.6305, 0.3567], ["Si", 0.001, 0.2518, 0.3126], ["Si", 0.2486, 0.0012, 0.3124], ["Si", 0.9954, 0.7497, 0.3131], ["Si", 0.2479, 0.4977, 0.31], ["Si", 0.5018, 0.2517, 0.3107], ["Si", 0.7527, 0.0014, 0.3099], ["Si", 0.5014, 0.7505, 0.3112], ["Si", 0.7524, 0.5027, 0.3138], ["Si", 0.125, 0.125, 0.2728], ["Si", 0.375, 0.375, 0.2728], ["Si", 0.125, 0.625, 0.2728], ["Si", 0.375, 0.875, 0.2728], ["Si", 0.625, 0.125, 0.2728], ["Si", 0.875, 0.375, 0.2728], ["Si", 0.625, 0.625, 0.2728], ["Si", 0.875, 0.875, 0.2728], ["Si", 0.0, 0.0, 0.2338], ["Si", 0.25, 0.25, 0.2338], ["Si", 0.0, 0.5, 0.2338], ["Si", 0.25, 0.75, 0.2338], ["Si", 0.5, 0.0, 0.2338], ["Si", 0.75, 0.25, 0.2338], ["Si", 0.5, 0.5, 0.2338], ["Si", 0.75, 0.75, 0.2338], ["Si", 0.125, 0.375, 0.1949], ["Si", 0.375, 0.125, 0.1949], ["Si", 0.125, 0.875, 0.1949], ["Si", 0.375, 0.625, 0.1949], ["Si", 0.625, 0.375, 0.1949], ["Si", 0.875, 0.125, 0.1949], ["Si", 0.625, 0.875, 0.1949], ["Si", 0.875, 0.625, 0.1949], ["Si", 0.0, 0.25, 0.1559], ["Si", 0.25, 0.0, 0.1559], ["Si", 0.0, 0.75, 0.1559], ["Si", 0.25, 0.5, 0.1559], ["Si", 0.5, 0.25, 0.1559], ["Si", 0.75, 0.0, 0.1559], ["Si", 0.5, 0.75, 0.1559], ["Si", 0.75, 0.5, 0.1559], ["Si", 0.125, 0.125, 0.1169], ["Si", 0.375, 0.375, 0.1169], ["Si", 0.125, 0.625, 0.1169], ["Si", 0.375, 0.875, 0.1169], ["Si", 0.625, 0.125, 0.1169], ["Si", 0.875, 0.375, 0.1169], ["Si", 0.625, 0.625, 0.1169], ["Si", 0.875, 0.875, 0.1169], ["Si", 0.0018, 0.998, 0.0787], ["Si", 0.2507, 0.2513, 0.078], ["Si", 0.9998, 0.4997, 0.0761], ["Si", 0.2483, 0.7485, 0.079], ["Si", 0.5065, 0.9983, 0.0773], ["Si", 0.7522, 0.2444, 0.0793], ["Si", 0.5017, 0.5033, 0.0794], ["Si", 0.7465, 0.7471, 0.076], ["Si", 0.1302, 0.3756, 0.0371], ["Si", 0.3834, 0.1299, 0.0407], ["Si", 0.1233, 0.871, 0.0397], ["Si", 0.3764, 0.6276, 0.0411], ["Si", 0.6275, 0.3737, 0.0435], ["Si", 0.8775, 0.1201, 0.0399], ["Si", 0.6266, 0.8737, 0.0344], ["Si", 0.8655, 0.6175, 0.0356], ["Si", 0.9891, 0.2572, 0.002], ["Si", 0.2692, 0.9883, 0.0069], ["Si", 0.9766, 0.7642, 0.0015], ["Si", 0.2776, 0.4862, 0.001], ["Si", 0.4836, 0.2816, 0.0034], ["Si", 0.7808, 0.978, 0.9989], ["Si", 0.4662, 0.7742, 0.9997], ["Si", 0.7695, 0.4507, 0.9993], ["O", 0.5921, 0.9077, 0.4831], ["O", 0.786, 0.4346, 0.6169], ["O", 0.8358, 0.5604, 0.5678], ["O", 0.6914, 0.4269, 0.9587], ["B", 0.6136, 0.7915, 0.4696], ["Al", 0.2103, 0.9017, 0.6009], ["O", 0.1157, 0.214, 0.5635], ["O", 0.2467, 0.5567, 0.9609], ["O", 0.9141, 0.297, 0.4837], ["O", 0.4818, 0.0784, 0.6537], ["O", 0.6221, 0.1225, 0.4017], ["O", 0.541, 0.2519, 0.5372], ["B", 0.8195, 0.2879, 0.8046], ["B", 0.0487, 0.0185, 0.8012], ["O", 0.5594, 0.2476, 0.9638], ["B", 0.6725, 0.6964, 0.7926], ["B", 0.7737, 0.4516, 0.5787], ["O", 0.2021, 0.765, 0.9325], ["O", 0.7929, 0.2734, 0.4277], ["O", 0.718, 0.3961, 0.6786], ["O", 0.6891, 0.7566, 0.4366], ["O", 0.5076, 0.4535, 0.5586], ["B", 0.0208, 0.1479, 0.6617], ["O", 0.2096, 0.0628, 0.9708], ["B", 0.7982, 0.0975, 0.5165], ["O", 0.9568, 0.7188, 0.5545], ["O", 0.5365, 0.3148, 0.809], ["O", 0.889, 0.3629, 0.9907], ["O", 0.3049, 0.2877, 0.6944], ["B", 0.3864, 0.4899, 0.554], ["O", 0.2979, 0.9091, 0.8764], ["O", 0.8091, 0.6834, 0.7907], ["O", 0.4014, 0.3117, 0.6199], ["O", 0.7655, 0.5133, 0.4732], ["O", 0.1597, 0.0669, 0.4982], ["B", 0.351, 0.5309, 0.863], ["Al", 0.506, 0.2291, 0.6463], ["O", 0.091, 0.8712, 0.6394], ["O", 0.473, 0.7082, 0.9578], ["O", 0.0849, 0.0287, 0.9178], ["O", 0.4091, 0.8469, 0.8195], ["O", 0.0407, 0.2447, 0.6845], ["B", 0.4945, 0.942, 0.505], ["Al", 0.1211, 0.6545, 0.8585], ["B", 0.437, 0.3588, 0.828], ["O", 0.3665, 0.8859, 0.9908], ["O", 0.7384, 0.2364, 0.9272], ["Al", 0.3387, 0.6619, 0.9362], ["O", 0.7345, 0.0397, 0.9587], ["O", 0.462, 0.9503, 0.4183], ["O", 0.3544, 0.6206, 0.7677], ["O", 0.0039, 0.6192, 0.8232], ["O", 0.0005, 0.0345, 0.6779], ["B", 0.8316, 0.2317, 0.4633], ["O", 0.2318, 0.5021, 0.8465], ["O", 0.5076, 0.7757, 0.5718], ["O", 0.0529, 0.9718, 0.7647], ["O", 0.6482, 0.2682, 0.6274], ["O", 0.3596, 0.5901, 0.5339], ["Al", 0.3811, 0.7414, 0.5452], ["B", 0.1051, 0.2261, 0.6008], ["O", 0.4482, 0.4622, 0.8509], ["O", 0.9074, 0.0673, 0.5313], ["B", 0.7149, 0.3612, 0.6405], ["O", 0.1034, 0.9503, 0.5653], ["B", 0.6336, 0.3726, 0.7061], ["O", 0.2199, 0.2317, 0.4295], ["O", 0.1364, 0.6321, 0.4009], ["O", 0.6116, 0.5915, 0.7963], ["B", 0.5807, 0.1345, 0.5319], ["Al", 0.5597, 0.9128, 0.8206], ["O", 0.7059, 0.7668, 0.6009], ["B", 0.3499, 0.5627, 0.7338], ["O", 0.03, 0.1518, 0.6221], ["O", 0.6316, 0.9139, 0.8638], ["O", 0.6346, 0.8128, 0.7896], ["O", 0.0841, 0.6025, 0.9039], ["O", 0.168, 0.6762, 0.6531], ["O", 0.1837, 0.3107, 0.6211], ["O", 0.5187, 0.3145, 0.6933], ["O", 0.488, 0.0534, 0.5219], ["B", 0.3147, 0.8376, 0.8468], ["O", 0.3777, 0.3785, 0.9897], ["B", 0.3501, 0.9027, 0.4245], ["Al", 0.8466, 0.7069, 0.5961], ["Al", 0.3125, 0.758, 0.7858], ["O", 0.0211, 0.6888, 0.9633], ["O", 0.2344, 0.7445, 0.8317], ["Al", 0.1548, 0.1051, 0.4482], ["O", 0.3993, 0.4468, 0.7321], ["O", 0.3383, 0.9613, 0.6196], ["O", 0.1129, 0.1254, 0.8106], ["B", 0.929, 0.5979, 0.5406], ["B", 0.0648, 0.9298, 0.6751], ["O", 0.777, 0.1286, 0.4787], ["O", 0.1396, 0.485, 0.6839], ["O", 0.6482, 0.3988, 0.7423], ["O", 0.9733, 0.9618, 0.8273], ["B", 0.0665, 0.7366, 0.6422], ["O", 0.139, 0.8032, 0.4976], ["B", 0.1332, 0.9035, 0.7436], ["O", 0.3199, 0.3117, 0.8243], ["O", 0.2356, 0.7686, 0.5721], ["O", 0.3027, 0.6197, 0.7016], ["O", 0.3784, 0.3815, 0.4006], ["B", 0.2186, 0.3827, 0.8315], ["O", 0.7872, 0.4041, 0.808], ["O", 0.1058, 0.8693, 0.7063], ["B", 0.959, 0.884, 0.858], ["O", 0.1024, 0.3439, 0.8242], ["O", 0.3214, 0.7836, 0.4187], ["B", 0.3006, 0.3497, 0.6028], ["B", 0.1042, 0.6727, 0.9351], ["Al", 0.9112, 0.455, 0.4738], ["O", 0.8841, 0.8743, 0.9863], ["O", 0.2376, 0.8605, 0.7585], ["B", 0.2014, 0.5903, 0.6801], ["Al", 0.0981, 0.7961, 0.5437], ["B", 0.5865, 0.8096, 0.5997], ["O", 0.9801, 0.5364, 0.5136], ["O", 0.5514, 0.8944, 0.6272], ["Al", 0.0608, 0.0856, 0.5383], ["O", 0.3564, 0.6244, 0.8876], ["O", 0.989, 0.4765, 0.4317], ["Al", 0.2353, 0.9217, 0.4902], ["Al", 0.646, 0.5895, 0.4561], ["O", 0.5724, 0.6925, 0.4877], ["O", 0.5348, 0.0758, 0.8069], ["O", 0.7106, 0.3826, 0.5538], ["O", 0.8699, 0.8837, 0.405], ["B", 0.6628, 0.3055, 0.95], ["O", 0.547, 0.5384, 0.4226], ["O", 0.9549, 0.7004, 0.6325], ["B", 0.7468, 0.1105, 0.9267], ["O", 0.7685, 0.0567, 0.8918], ["O", 0.6954, 0.094, 0.5399], ["O", 0.9282, 0.2299, 0.8034], ["B", 0.0503, 0.2347, 0.8137], ["O", 0.0588, 0.8201, 0.8732], ["Al", 0.1652, 0.8983, 0.9048], ["B", 0.9028, 0.6444, 0.8079], ["B", 0.4565, 0.9763, 0.6329], ["B", 0.5857, 0.361, 0.5502], ["B", 0.6088, 0.1662, 0.8034], ["B", 0.1058, 0.0931, 0.9505], ["B", 0.7457, 0.9433, 0.8759], ["Al", 0.1668, 0.3346, 0.6742], ["O", 0.2638, 0.9755, 0.4431], ["O", 0.7217, 0.2004, 0.7975], ["O", 0.291, 0.4291, 0.5734], ["O", 0.3839, 0.8701, 0.509], ["O", 0.8437, 0.8604, 0.8706], ["O", 0.0233, 0.0539, 0.4273], ["Al", 0.6375, 0.4345, 0.7904], ["O", 0.0307, 0.1866, 0.9621], ["B", 0.4007, 0.3506, 0.7074]]}, "definitions": "The barrier for holes is the channel's valence edge less the insulator's, and that for electrons is the insulator's conduction edge less the channel's. By our own rule, the glass's valence edge passes over one filled level for every 20 anions, which in oxides usually puts it 0.2 to 0.7 eV under the highest, and with nitrogen can put it further. Its conduction edge passes over up to as many empty levels that are spread over fewer than ten atoms.", "run_times": ["r²SCAN and HSE06 on the channel's crystal in our DFT code (8 atoms): 26 s on 16 vCPUs (Intel Xeon).", "melt, quench and vibrations of the glass with PET-MAD, 6 runs (125 atoms): 2,327 to 3,425 s each on 4 vCPUs (AMD EPYC).", "r²SCAN relaxation of the glass in our DFT code, 6 runs (125 atoms): 206 to 721 s each on 16 vCPUs (AMD EPYC, Intel Xeon).", "levels of the glass in our DFT code, once with HSE06 and twice with dielectric-dependent PBE0, 6 runs (125 atoms): 221 to 334 s each on 16 vCPUs (AMD EPYC).", "melt and quench of the insulator on the channel with PET-MAD, 10 runs (244 atoms): 514 to 1,695 s each on 16 vCPUs (AMD EPYC, Intel Xeon).", "r²SCAN relaxation of the stack in our DFT code, 10 runs (244 atoms): 116 to 311 s each on 16 vCPUs (AMD EPYC, Intel Xeon)."]}